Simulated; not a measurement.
{"formula": "Zr4FeCoAs2", "space_group": "Pm", "property": "relaxed structure and formation energy", "method": {"name": "r²SCAN", "program": "dft", "known_error": "On magnetic metals in our tests, it missed measured formation enthalpies by 0.08 eV per atom and volumes by 2% on average. Its competing phases and elements may have used any of our builds. Put on one zero, their energies agreed within 0.13 meV per atom in nine of ten, but about one magnetic run in fifty ended in another state."}, "notes": ["A learned potential took the relaxation's first steps, and DFT finished it. No distortion of lower symmetry was looked for, except any that an order of spins or orbitals brings, so the crystal may be unstable against one.", "The hull is built from a list of measured and predicted phases of these elements, in the same method. Most of those were relaxed by a learned potential and then loosely by DFT, which in a few left the potential's cell as it was.", "In our tests the cohesive energies of 22 transition metals missed by 0.4 eV per atom on average, and a compound carries its elements' errors in proportion.", "The states at the Fermi level are averaged over about 0.1 eV.", "A label such as Zr1 counts that element's sites, in the structure's order.", "Our list of phases has no other structure of this formula, so none was compared.", "r²SCAN puts the magnetic metals Cr, Fe and Co too low in energy beside many of their compounds, so one that has been made can seem unstable, most of all where that element is among its competing phases. In our tests, the formation energies of CoSb, Co₂P, Zr₂Co, HfCo₂, FeGe, FeSi and Cr₃Si lay about 0.1 to 0.2 eV per atom above measured ones, but those of Pt's alloys with Cr or Fe (CrPt₃, FePt, FePt₃ and Fe₃Pt) lay about as far below.", "r²SCAN can give a metal moments that are too large, or that the real one lacks, and can choose the wrong order."], "values": {"formation_energy_eV_per_atom": -0.751, "energy_above_hull_meV_per_atom": 99, "cohesive_energy_eV_per_atom": 5.49, "band_gap_eV": 0.0, "states_at_fermi_level_per_eV_per_atom": 0.54, "unenhanced_sommerfeld_coefficient_mJ_per_K2_per_mol_of_atoms": 1.28, "density_g_per_cm3": 7.31, "volume_Å3_per_atom": 17.87, "magnetic_order": "antiferromagnetic", "kind_of_order_is_decided_in_this_method": true, "net_moment_μB_per_formula_unit": 0.0, "dimensions_of_bonding": 3, "is_polar": true, "nearest_neighbours_Å": {"Co–As": 2.44, "Fe–As": 2.46, "Zr–Co": 2.64, "Zr–Fe": 2.67}, "neighbours": {"Zr1": "2 Co at 2.65 Å, 2 Fe at 2.74 and 3.10 Å, 3 As (2 at 2.85 and 1 at 2.86 Å) and 9 Zr at 3.29 to 3.69 Å", "Zr2": "2 Co at 2.64 Å, 4 As (1 at 2.82, 2 at 2.84 and 1 at 2.85 Å), 1 Fe at 3.03 Å and 9 Zr at 3.36 to 3.69 Å", "Zr3": "2 Fe at 2.67 Å, 4 As (2 at 2.79, 1 at 2.80 and 1 at 2.90 Å), 1 Co at 2.98 Å and 9 Zr at 3.38 to 3.73 Å", "Zr4": "2 Fe at 2.72 Å, 2 Co at 2.72 and 3.05 Å, 3 As (2 at 2.80 and 1 at 2.95 Å) and 9 Zr at 3.29 to 3.73 Å", "Fe": "2 As at 2.46 Å and 7 Zr at 2.67 to 3.10 Å", "Co": "2 As at 2.44 Å and 7 Zr at 2.64 to 3.05 Å", "As1": "2 Co at 2.44 Å (98° apart) and 7 Zr at 2.79 to 2.86 Å", "As2": "2 Fe at 2.46 Å (97° apart) and 7 Zr at 2.80 to 2.95 Å"}, "shortest_distances_of_other_pairs_Å": {"Fe–Fe": 3.69, "Co–Co": 3.69}, "lowest_mixture_of_other_formulas": [{"formula": "Zr7As4", "space_group": "C2/m", "share_of_atoms": 0.688, "formation_energy_eV_per_atom": -1.126, "structure_is_from": "the Materials Project"}, {"formula": "FeCo", "space_group": "Pm-3m", "share_of_atoms": 0.167, "formation_energy_eV_per_atom": -0.219, "structure_is_from": "the Materials Project"}, {"formula": "ZrCo", "space_group": "Pm-3m", "share_of_atoms": 0.083, "formation_energy_eV_per_atom": -0.318, "structure_is_from": "the Materials Project"}, {"formula": "ZrFe2", "space_group": "Fd-3m", "share_of_atoms": 0.062, "formation_energy_eV_per_atom": -0.199, "structure_is_from": "the Materials Project"}], "energy_above_that_mixture_meV_per_atom": 99}, "structure": {"cell": {"a": 5.388, "b": 3.688, "c": 7.643, "beta": 109.68}, "sites": [["Zr", "1a", 0, 0, 0], ["Zr", "1a", 0.4587, 0, 0.4663], ["Zr", "1b", 0.064, 0.5, 0.6347], ["Zr", "1b", 0.5361, 0.5, 0.1211], ["Fe", "1a", 0.3892, 0, 0.8431], ["Co", "1b", 0.1367, 0.5, 0.2646], ["As", "1a", 0.8977, 0, 0.3437], ["As", "1b", 0.6354, 0.5, 0.7647]], "relaxed_in": "r²SCAN", "before_relaxation": {"source": "a calculated one from the Open Quantum Materials Database", "space_group": "Pm", "cell": {"a": 5.382, "b": 3.724, "c": 7.561, "beta": 110.15}, "sites": [["Zr", "1a", 0, 0, 0], ["Zr", "1a", 0.4576, 0, 0.4709], ["Zr", "1b", 0.0723, 0.5, 0.6511], ["Zr", "1b", 0.525, 0.5, 0.1145], ["Fe", "1a", 0.3893, 0, 0.8501], ["Co", "1b", 0.1323, 0.5, 0.2722], ["As", "1a", 0.8966, 0, 0.3494], ["As", "1b", 0.632, 0.5, 0.7689]]}}, "notes_on_the_results": {"notes": ["Through their 3 As, Zr1 and Zr4 each share edges with 3 Zr, and corners with 12 Zr (Zr–As–Zr 73 to 154°). Through their 4 As, Zr2 and Zr3 each share edges with 5 Zr, and corners with 14 Zr (Zr–As–Zr 73 to 154°). That count leaves out Fe and Co.", "The formation energy is relative to ω-Zr (lower in r²SCAN than its usual form), ferromagnetic bcc Fe, ferromagnetic fcc Co (lower in r²SCAN than its usual form) and black As (not its usual form)."]}, "run_times": {"relaxation_and_ground_state": ["The learned potential PET-OMat, first guess at the structure, which DFT may not use (8 atoms): 13 s on 4 vCPUs (AMD EPYC).", "r²SCAN single point (8 atoms, 72 k-points, spin-polarised): 1.9 min on 4 vCPUs (AMD EPYC).", "r²SCAN relaxation, 5 runs: from 23 s (8 atoms, 270 k-points, 6 steps) to 1.7 min (16 atoms, 144 k-points, spin-polarised, 6 steps) on 16 vCPUs (AMD EPYC), summing to 5.1 min.", "r²SCAN single point, 9 runs (8 atoms, light settings): from 26 s (240 k-points) to 64 s (240 k-points, spin-polarised) on 4 vCPUs (AMD EPYC), summing to 8.1 min.", "r²SCAN single point, 20 runs (spin-polarised): from 21 s (8 atoms, 240 k-points, light settings) to 1.8 min (16 atoms, 384 k-points) on 16 vCPUs (AMD EPYC), summing to 14 min.", "r²SCAN single point with band energies (16 atoms, 384 k-points, bands at 232 k-points, spin-polarised): 2.4 min on 16 vCPUs (AMD EPYC).", "Together these used 6.5 vCPU-hours."]}}